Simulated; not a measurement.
{"subject": "Diffusion of one W adatom at a B step (with a triangular microfacet) of Zr(0001)", "series": ["Adatoms at a B step (with a triangular microfacet) of Zr(0001), in which the adatom changes", "W adatoms at a B step (with a triangular microfacet) of metals' close-packed faces, in which the substrate's metal changes"], "substrate": "The cell has Zr₁₀₈ and one adatom, in 9.55 × 22.64 Å at 90°, and is 26.2 Å high. It was cut from the hcp crystal (a = 3.185 Å in PBEsol, and r²SCAN+rVV10's c/a of 1.589), with close-packed rows along x, and its lowest 54 atoms are held. The slab is the vicinal (1 0 -1 8) face, whose straight steps have no kinks and lie only four or five rows apart. The clean slab was relaxed in each semilocal method, also from one random shake, which found nothing lower by over 0.02 eV. No other reconstruction was tried, whatever the real face does.", "method": {"PBEsol": "Plane-wave PAW in the DFT code, with a cutoff of 420 eV (the middle of a smooth one), 3 × 2 k-points shifted off Γ, Gaussian smearing of 0.15 eV extrapolated to zero, and a dipole correction. Spin is collinear, with a free moment. Each site and saddle is converged to 0.03 eV/Å on DFT's own forces, and each saddle's DFT curvature along its path is negative or nearly zero, unless a doubt says otherwise. Forces had an SCF tolerance of 1e-6 eV an atom, which is looser than the default. Each energy had the default, and the program's search for lower electronic states. In a magnetic slab that search keeps the order of the slab's moments.", "r²SCAN+rVV10": "Converged in the same way at its own lattice constant (+1.5%), with a cutoff of 450 eV. PBEsol's points didn't give its barriers, so it had a search of its own, from those paths.", "RPBE": "Converged in the same way at its own lattice constant (+2.4%), with a cutoff of 420 eV. Its points began at PBEsol's, and it had no search of its own for other sites or paths.", "search": "The learned potential PET-MAD-S v1.6.0 and then PET-OMAD-S v1.0.0, corrected to this case's 64 PBEsol points, proposed the structures. From 22 unlike places it found 8 sites and traced 6 paths between sites, and 1 exchange with one surface atom, of which DFT followed the lowest if it came within about 0.6 eV of the hops. Every energy here is DFT's, but which sites a saddle joins, and the stability of each point in other directions, rest on that corrected potential.", "left_out": "The energies have no zero-point or thermal part, and no spin–orbit coupling. The cell is neutral, and the surface has no defects but those named."}, "known_errors": ["Against 5 measured barriers along steps, r²SCAN+rVV10's median error is 35% (0.27 eV), and against 10 measured Ehrlich–Schwoebel barriers it is 0.15 eV (120% of their mean size), with 0.68 eV the worst. PBEsol's are 39% and 136%, and RPBE's 30% and 98%. Always guessing the median measured value would err by 18% and 0.05 eV (44%), so both miss our marks. It was noticed afterwards that one measured descent probably counts from a trap at the step's brink. Counted so, r²SCAN+rVV10's median error falls to 0.10 eV (85%), which still misses. Real steps have kinks, at which descent can be easier. On flat faces, mostly of metals, r²SCAN+rVV10's barriers have a median error of 26% against 87 measurements, which misses our mark of 20%.", "Against 26 measured adsorption energies of metal atoms, nearly all on metals, r²SCAN+rVV10's median error is 26% (0.53 eV; always guessing the measured median gives 15%), and it binds too strongly in 21. That misses our mark of 10%.", "A harder search from other starts, begun on another potential, was made for 7 random cases of this sort (1 slower one had not ended, and may do worse). It changed none of 27 barriers by over 0.03 eV, and 1 more had a value in only one of the searches. Rearranged structures are only met by chance, and it met one over 0.1 eV below the usual search's lowest in none of those cases.", "In 4 random cases at steps, one more layer with a finer k-mesh and more vacuum changed barriers by a mean of 0.02 eV (4% of their mean size) and at most 0.05 eV, and adsorption energies by a mean of 0.01 eV (1% or less of their mean size) and at most 0.01 eV. It changed one case's Ehrlich–Schwoebel barriers by more, from +0.09 to -0.06 eV by a hop, and from -0.07 to -0.16 by exchange. Wider terraces weren't tried. "], "meanings": "An adsorption energy is from the clean slab and the free atom, and is negative where the atom binds. The terrace's hop runs along the step, between the first and second rows behind the edge's own. A barrier for descending counts from the lowest site at the brink, or from the terrace's if the brink has none. An Ehrlich–Schwoebel barrier is the descent's saddle less that of the terrace's hop. In an exchange the adatom takes the place of an atom of the edge, and pushes it out to the step's foot. Exchange on the terrace and along the foot isn't covered, though on some (100) faces it is the terrace's easier move.", "doubts": ["Some of these results are doubtful; see the notes after them."], "energies_eV": {"barrier for hopping on the terrace": {"r²SCAN+rVV10": 0.199}, "barrier for hopping along the step's foot": {"PBEsol": 0.247, "r²SCAN+rVV10": 0.179, "RPBE": 0.194}, "barrier for descending by a hop": {"PBEsol": 2.247, "r²SCAN+rVV10": 2.158, "RPBE": 2.151}, "Ehrlich–Schwoebel barrier, by a hop": {"r²SCAN+rVV10": 0.567, "RPBE": 0.561}, "barrier for descending by exchange": {"PBEsol": 0.09, "r²SCAN+rVV10": 0.037, "RPBE": 0.098}, "Ehrlich–Schwoebel barrier, by exchange": {"r²SCAN+rVV10": -1.554, "RPBE": -1.492}, "energy at the step's foot, from the terrace": {"r²SCAN+rVV10": -1.533, "RPBE": -1.359}, "adsorption energy at the step's foot": {"PBEsol": -7.684, "r²SCAN+rVV10": -6.66, "RPBE": -6.315}, "adsorption energy in the rearranged structure": {"PBEsol": -8.444}}, "agreement_between_methods": ["The barrier for hopping along the step's foot spans 0.068 eV among these 3 methods, or 33% of their mean size.", "The adsorption energy at the step's foot spans 1.369 eV among these 3 methods, or 20% of their mean size.", "Of descent by a hop and descent by exchange, descent by exchange is lower in PBEsol, r²SCAN+rVV10 and RPBE.", "They agree on the sign of each energy that more than one of them gives."], "sites_and_saddles_in_PBEsol": {"terrace site": {"nearest_neighbours_A": "1 Zr at 2.52, 1 Zr at 2.53, 1 Zr at 2.80, 1 Zr at 2.95", "distance_beyond_the_edge's_row_A": -4.02, "height_over_the_edge's_row_A": 1.7, "most_displaced_atom_of_the_slab": "Zr, by 0.34 Å", "adatom's_Hirshfeld_moment_muB": 0.0, "change_in_the_work_function_eV": -0.05, "atoms_around_the_adatom_A": "W 0.00 0.00 0.00; Zr -0.79 -1.23 -2.05; Zr 1.01 1.78 -1.49; Zr -2.10 1.46 -1.15; Zr 2.23 -1.08 -1.61; Zr 0.78 0.26 -4.18"}, "saddle on the terrace": {"nearest_neighbours_A": "1 Zr at 2.48, 2 Zr at 2.64", "distance_beyond_the_edge's_row_A": -4.02, "height_over_the_edge's_row_A": 1.69, "most_displaced_atom_of_the_slab": "Zr, by 0.46 Å", "adatom's_Hirshfeld_moment_muB": 0.0, "change_in_the_work_function_eV": -0.05, "adatom's_rough_share_of_the_motion_along_the_path": 0.53, "atoms_around_the_adatom_A": "W 0.00 0.00 0.00; Zr 0.00 1.85 -1.64; Zr 1.53 -1.19 -1.79; Zr -1.54 -1.19 -1.79; Zr 3.05 1.50 -1.08; Zr -3.06 1.50 -1.08; Zr 0.00 0.15 -4.18"}, "site at the brink": {"energy_over_the_terrace_site_eV": -1.529, "nearest_neighbours_A": "1 Zr at 2.62, 2 Zr at 2.71, 2 Zr at 2.78, 1 Zr at 2.93", "distance_beyond_the_edge's_row_A": -0.96, "height_over_the_edge's_row_A": 1.05, "most_displaced_atom_of_the_slab": "Zr, by 1.37 Å, with its neighbours 1 W at 2.62, 4 Zr at 2.96, 1 Zr at 3.23 Å", "adatom's_Hirshfeld_moment_muB": 0.0, "change_in_the_work_function_eV": -0.01, "atoms_around_the_adatom_A": "W 0.00 0.00 0.00; Zr 0.00 2.53 -0.67; Zr -1.60 -1.86 -1.16; Zr 1.60 -1.85 -1.16; Zr -2.47 0.91 -0.89; Zr 2.47 0.91 -0.89; Zr 0.00 0.05 -2.93"}, "saddle of the descent by a hop": {"energy_over_the_terrace_site_eV": 0.718, "nearest_neighbours_A": "2 Zr at 2.38, 1 Zr at 2.84, 1 Zr at 2.85", "distance_beyond_the_edge's_row_A": 0.94, "height_over_the_edge's_row_A": 0.89, "most_displaced_atom_of_the_slab": "Zr, by 0.86 Å", "adatom's_Hirshfeld_moment_muB": 0.0, "change_in_the_work_function_eV": 0.05, "adatom's_rough_share_of_the_motion_along_the_path": 0.71, "atoms_around_the_adatom_A": "W 0.00 0.00 0.00; Zr 2.19 -0.24 -0.92; Zr -2.19 -0.23 -0.92; Zr 0.00 -2.53 -1.30; Zr 0.00 0.49 -2.81; Zr -1.62 3.15 -2.48; Zr 1.62 3.15 -2.47"}, "saddle of the descent by exchange": {"energy_over_the_terrace_site_eV": -1.439, "nearest_neighbours_A": "1 Zr at 2.60, 2 Zr at 2.75, 3 Zr at 2.78", "distance_beyond_the_edge's_row_A": -0.76, "height_over_the_edge's_row_A": 0.73, "most_displaced_atom_of_the_slab": "Zr, by 1.68 Å, with its neighbours 1 W at 2.60, 1 Zr at 2.99, 2 Zr at 3.00, 2 Zr at 3.18 Å", "adatom's_Hirshfeld_moment_muB": 0.0, "change_in_the_work_function_eV": 0.03, "adatom's_rough_share_of_the_motion_along_the_path": 0.46, "atoms_around_the_adatom_A": "W 0.00 0.00 0.00; Zr 0.00 2.58 -0.35; Zr -2.59 0.74 -0.58; Zr 2.59 0.74 -0.58; Zr 0.00 -0.23 -2.77; Zr -1.61 -2.05 -0.96; Zr 1.61 -2.05 -0.96; Zr -1.70 2.32 -2.81; Zr 1.71 2.32 -2.81"}, "site at the step's foot": {"nearest_neighbours_A": "1 Zr at 2.54, 1 Zr at 2.60, 1 Zr at 2.62, 1 Zr at 2.91, 1 Zr at 3.01", "distance_beyond_the_edge's_row_A": 2.03, "height_over_the_edge's_row_A": -0.54, "most_displaced_atom_of_the_slab": "Zr, by 0.35 Å", "adatom's_Hirshfeld_moment_muB": 0.0, "change_in_the_work_function_eV": 0.05, "atoms_around_the_adatom_A": "W 0.00 0.00 0.00; Zr -0.80 -2.39 0.26; Zr 0.87 -0.80 -2.31; Zr -0.81 1.98 -1.51; Zr 2.19 -1.93 0.05; Zr -2.26 -0.77 -1.83; Zr 2.27 1.67 -1.25"}, "saddle along the step's foot": {"energy_over_the_terrace_site_eV": -1.295, "nearest_neighbours_A": "1 Zr at 2.67, 2 Zr at 2.70, 1 Zr at 2.71, 1 Zr at 2.72", "distance_beyond_the_edge's_row_A": 2.3, "height_over_the_edge's_row_A": -0.34, "most_displaced_atom_of_the_slab": "Zr, by 0.23 Å", "adatom's_Hirshfeld_moment_muB": 0.0, "change_in_the_work_function_eV": 0.05, "adatom's_rough_share_of_the_motion_along_the_path": 0.28, "atoms_around_the_adatom_A": "W 0.00 0.00 0.00; Zr 1.44 -2.24 -0.14; Zr -1.69 -2.09 -0.17; Zr 1.48 1.58 -1.62; Zr -1.71 1.44 -1.53; Zr -0.13 -1.07 -2.50; Zr 3.10 -1.12 -2.34"}, "rearranged structure": {"energy_over_the_terrace_site_eV": -2.302, "nearest_neighbours_A": "1 Zr at 2.59, 1 Zr at 2.66, 1 Zr at 2.67, 1 Zr at 2.69, 1 Zr at 2.81, 1 Zr at 2.92", "distance_beyond_the_edge's_row_A": -0.45, "height_over_the_edge's_row_A": -0.24, "most_displaced_atom_of_the_slab": "Zr, by 2.09 Å, with its neighbours 1 W at 2.59, 1 Zr at 2.86, 1 Zr at 2.98, 1 Zr at 3.09 Å", "adatom's_Hirshfeld_moment_muB": 0.0, "change_in_the_work_function_eV": -0.06, "atoms_around_the_adatom_A": "W 0.00 0.00 0.00; Zr 0.55 2.45 0.64; Zr -2.60 0.37 0.45; Zr 0.66 -1.11 -2.33; Zr -1.11 -2.45 -0.04; Zr -1.17 1.79 -1.83; Zr 2.91 0.14 0.21; Zr 1.97 1.79 -1.90; Zr 2.13 -2.56 -0.10; Zr -2.49 -0.96 -2.27"}}, "clean_surface": {"work_function_eV": {"PBEsol": 3.9, "r²SCAN+rVV10": 3.82, "RPBE": 3.65}, "largest_Hirshfeld_moment_of_an_atom_muB": {"PBEsol": 0.0, "r²SCAN+rVV10": 0.97, "RPBE": 0.48}}, "free_atom": {"moment_muB": {"PBEsol": 6.0, "r²SCAN+rVV10": 6.0, "RPBE": 6.0}, "note": "Each is that method's lowest state, while the real atom has 4 unpaired electrons (by ASE's table)."}, "notes_on_the_results": {"doubts": ["The search met a structure in which the atom has gone beneath the surface, or displaced or reacted with its atoms, and which is 0.76 eV lower in PBEsol and 0.79 eV lower in r²SCAN+rVV10. So any barriers are those of a metastable adatom. In PBEsol that structure is the exchange's end.", "In r²SCAN+rVV10 a path between sites leads down into a rearranged structure, on the corrected potential. It wasn't counted as a hop, so the atom may well sink or react before it hops, and no rates are given.", "For the terrace site, saddle on the terrace, saddle of the descent by a hop, site at the step's foot, saddle along the step's foot and clean slab, the program warned in RPBE that it couldn't confirm the electronic state as the lowest.", "The clean slab is magnetic in r²SCAN+rVV10 (up to 0.97 μB on an atom) and RPBE (up to 0.48 μB on an atom), but not in PBEsol. That magnetism may be an error of the functional, which its values then carry."]}, "run_times": ["r²SCAN+rVV10 relaxation of a bulk metal in the DFT code (2 atoms): 15 s on 8 vCPUs (AMD EPYC).", "r²SCAN+rVV10 relaxation of a clean slab (108 atoms): 308 s on one H100.", "PBEsol relaxation of a bulk metal in the DFT code (2 atoms): 10 s on 8 vCPUs (AMD EPYC).", "PBEsol relaxation of a clean slab, 2 runs (108 atoms): 24 to 37 s each on one H100.", "search for sites and paths on the learned potential PET-MAD-S v1.6.0 (109 atoms): 700 s on 8 vCPUs (Intel Xeon).", "PBEsol single points that steer the search in the DFT code, 13 runs (109 atoms): 15 to 25 s each on one H100.", "search for sites and paths on the learned potential PET-OMAD-S v1.0.0, corrected to the DFT points so far, 9 runs (109 atoms): 173 to 1,000 s each on 8 vCPUs (AMD EPYC, Intel Xeon).", "PBEsol points that settle a minimum, and its search for lower states, in the DFT code, 7 runs (109 atoms): 47 to 87 s each on one H100.", "PBEsol points that settle a saddle, and its search for lower states, in the DFT code, 5 runs (109 atoms): 71 to 97 s each on one H100.", "PBEsol single point of a clean slab, with the search for lower states, in the DFT code (108 atoms): 32 s on one H100.", "PBEsol states of a free atom in the DFT code (1 atoms): 13 s on 8 vCPUs (AMD EPYC).", "PBEsol single points for the adatom's vibrations in the DFT code, 4 runs (109 atoms): 27 to 32 s each on one H100.", "r²SCAN+rVV10 single point of a clean slab, with the search for lower states, in the DFT code (108 atoms): 64 s on one H100.", "r²SCAN+rVV10 states of a free atom in the DFT code (1 atoms): 31 s on 8 vCPUs (AMD EPYC).", "r²SCAN+rVV10 points that settle a saddle, and its search for lower states, in the DFT code, 8 runs (109 atoms): 142 to 242 s each on one H100.", "r²SCAN+rVV10 points that settle a minimum, and its search for lower states, in the DFT code, 6 runs (109 atoms): 120 to 171 s each on one H100.", "r²SCAN+rVV10 single points that steer the search in the DFT code, 3 runs (109 atoms): 49 to 123 s each on one H100.", "RPBE relaxation of a bulk metal in the DFT code (2 atoms): 9 s on 8 vCPUs (AMD EPYC).", "RPBE relaxation of a clean slab, 2 runs (108 atoms): 90 to 130 s each on one H100.", "RPBE single point of a clean slab, with the search for lower states, in the DFT code (108 atoms): 110 s on one H100.", "RPBE states of a free atom in the DFT code (1 atoms): 13 s on 8 vCPUs (AMD EPYC).", "RPBE points that settle a saddle, and its search for lower states, in the DFT code, 5 runs (109 atoms): 123 to 243 s each on one H100.", "RPBE points that settle a minimum, and its search for lower states, in the DFT code, 3 runs (109 atoms): 91 to 180 s each on one H100."]}